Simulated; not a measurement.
{"molecule": "TaHCl", "what": "How chlorohydridotantalum ionises, takes up an electron and breaks into ions, in the gas", "formula": "HClTa", "about": "Each species is calculated as one molecule in vacuum, in its lowest form found. Molecules are chosen to fill series, and some have never been made.", "series": ["The ions of MHCl, in the gas", "The ions of TaClX, in the gas", "The ions of TaHX, in the gas", "The ions of TaHₙCl, in the gas", "The ions of TaH₂₋ₙClₙ, in the gas", "The ions of TaHClₙ, in the gas", "Ions by the loss of H from MHCl, in the gas", "Ions by the loss of X from TaClX, in the gas", "Ions by the loss of H from TaHX, in the gas", "Ions by the loss of H from TaHClₙ, in the gas", "Ions by the loss of Cl from MHCl, in the gas", "Ions by the loss of Cl from TaClX, in the gas", "Ions by the loss of X from TaHX, in the gas", "Ions by the loss of Cl from TaHₙCl, in the gas", "Ions by the loss of Cl from TaHClₙ, in the gas"], "method": {"program": "PySCF 2.15.1, with density fitting. Our own code converges most of its orbitals, by direct minimisation, moves the atoms, and does some of its sums in a faster order.", "structures": "Relaxed in ωB97X-D3(BJ) and def2-TZVP (def2-SVP on C and H past 12 atoms), with core potentials beyond Kr, and with diffuse s and p functions for an anion. Differences of its forces gave the harmonic vibrations. Hirshfeld's charges and spins rest on spherical, spin-restricted Hartree–Fock atoms in their ground configurations, with fractional fillings.", "search": "A neutral's shapes, conformers and spins were searched with the learned potential OrbMol-v2, and then with DFT. Each ion was relaxed in its likely spins, first in def2-SVP, from the neutral's structure, from forms that the potential proposed and, with up to 8 atoms, from stretched and bent ones. It's the lowest form that any start reached, even if its bonds changed. Other isomers weren't searched for, and may lie lower.", "energies": "Differences of single points on those structures, with all electrons and scalar relativity (X2C), in x2c-TZVPPall with diffuse s, p and d functions (on H, x2c-TZVPall with a diffuse s). Each electronic state is the lowest found in ωB97X-D3(BJ), and the other methods start from it. Open shells are unrestricted, and so is a singlet where that was found to lower it. The main method is ωB97M-V, whose VV10 term is added after convergence, and B2GP-PLYP is a double hybrid. Each species has the spin that is lowest in ωB97M-V, unless all three other functionals put another lower. PBE0, and r²SCAN more so, tend to spread a hole or an extra electron too widely, which makes such ions too stable. An anion counts only if it holds its electron, in ωB97M-V and at its own structure, since the energy of one that doesn't depends on the basis.", "CCSD(T)": "On BHandHLYP's determinant of the same state, in x2c-QZVPPall with diffuse s to f functions (on H, x2c-TZVPPall with diffuse s and p). The empty orbitals are cut to the natural ones with fillings over about 10⁻⁴, and MP2 adds the rest. The valence is correlated, with the outer core of groups 1 to 12 and the filled d shell of groups 13 and 14. It isn't extrapolated to a complete basis.", "shared_terms": "Every method's value includes the same spin–orbit shift, from two-component X2C with Boettger's screening, in a split-valence basis, with 30% exact and 70% non-collinear Slater exchange, whose spin part is scaled where a transition metal's spin would otherwise change. In tests that scaling itself lowered a state by up to 0.14 eV (2% of an ionisation energy), and which states had it isn't recorded. The shift can also miss much of a degenerate level's lowering, which matters most in small radicals of heavy metals. Adiabatic values and thresholds are for 0 K, with the same unscaled zero-point energies. Vertical ones have none. An affinity is positive where the anion lies below the neutral.", "neutrals_whose_search_was_refined_in_PBE0-D3(BJ)_in_dft": ["TaCl", "TaH"]}, "checks_against_measurements": ["On 24 measured vertical ionisation energies of transition metals' compounds (d⁰ and d¹⁰ halides and oxides, metallocenes and two carbonyls), ωB97M-V is off by a mean of 0.22 eV (2.3%), which passes the limit of 5% that was set beforehand, as do its trends. It had no case like this one, so this counts as unchecked.", "On 23 measured adiabatic ionisation energies of transition metals' compounds (small oxides, carbonyls, Cp compounds and three monofluorides), ωB97M-V is off by a mean of 0.22 eV (2.9%), which passes the limit of 5% that was set beforehand, as do its trends. It had no case like this one, so this counts as unchecked.", "On 36 measured adiabatic electron affinities of transition metals' compounds (mostly oxides and carbonyls, with only two halides), ωB97M-V is off by a mean of 0.20 eV (9.8%), which passes the limit of 12% that was set beforehand, as do its trends. It had no case like this one, so this counts as unchecked.", "On 14 measured vertical detachment energies (two thirds of them of metal halides' closed-shell anions), ωB97M-V is off by a mean of 0.13 eV (2.7%), but that is too few to judge. It gave no value for 1 more. Its mean signed error is -2.0%, and its largest is 0.22 eV. Its differences between related molecules are 17% off, and 5 of the 5 that are clearly not zero have the right sign. The other methods' mean errors are PBE0-D3(BJ) 11.1% on 14, r²SCAN-D4 15.0% on 14, B2GP-PLYP-D3(BJ) 5.4% on 14, CCSD(T) 1.2% on 14.", "On 16 measured thresholds of dissociative ionisation (of halomethanes, three hydrides and three carbonyls), ωB97M-V is off by a mean of 0.25 eV (2.1%), which passes the limit of 3% that was set beforehand, as do its trends. It had no case like this one, so this counts as unchecked.", "Vertical affinities and the other thresholds have no check of their own."], "check_of_the_search": "120 of these molecules, of up to 25 atoms, were drawn at random and calculated again from other starts, with twice the search. Of 63 main-group ones, 59 kept their ionisation energies and adiabatic affinity within 0.05 eV (about 0.5% of an ionisation energy), and in 1 a value changed by over 0.2 eV or only one search found the ion. Of 57 with a transition metal, 54 kept their ionisation energies and adiabatic affinity within 0.05 eV (about 0.5% of an ionisation energy), and in none a value changed by over 0.2 eV or only one search found the ion.", "check_in_a_second_code": "Psi4 1.11 repeated ωB97M-V's single points for 56 small molecules drawn at random, from its own first guess and with no search for the electronic state. Of 99 adiabatic ionisation energies and affinities, 88 agree within 0.02 eV (about 0.2% of an ionisation energy, or 1% of an affinity), and 9 differ by over 0.1 eV. In 8 of those Psi4's total energies are the higher, as they would be if it stopped in a higher state. The median difference is 0.3 meV. ", "doubts": ["Some of these results are doubtful; see the notes after them."], "ionisation": {"vertical_ionisation_energy": {"eV": {"ωB97M-V": 7.73, "PBE0-D3(BJ)": 7.8, "r²SCAN-D4": 7.77, "B2GP-PLYP-D3(BJ)": 7.68, "CCSD(T)": 7.74}, "agreement": "They agree on its sign, and span 0.12 eV (2% of ωB97M-V's).", "of_which_eV": {"spin–orbit": -0.09}}, "adiabatic_ionisation_energy": {"eV": {"ωB97M-V": 7.44, "PBE0-D3(BJ)": 7.48, "r²SCAN-D4": 7.45, "B2GP-PLYP-D3(BJ)": 7.4, "CCSD(T)": 7.48}, "agreement": "They agree on its sign, and span 0.08 eV (1% of ωB97M-V's).", "of_which_eV": {"zero-point": 0.03, "spin–orbit": -0.02}}, "the_ion's_relaxation_from_the_neutral's_structure_in_ωB97M-V_eV": -0.4, "the_orbital_that_is_emptied_in_ωB97M-V": {"percent_on": {"Ta 5d": 88, "beyond the free atoms' filled and partly filled shells": 5}, "rms_radius_Å": 1.4, "without_that_electron_it_is_a": "triplet"}}, "attachment": {"vertical_electron_affinity": {"eV": {"ωB97M-V": 1.28, "PBE0-D3(BJ)": 1.09, "r²SCAN-D4": 1.05, "B2GP-PLYP-D3(BJ)": 1.16, "CCSD(T)": 1.3}, "agreement": "They agree on its sign, and span 0.25 eV (20% of ωB97M-V's).", "of_which_eV": {"spin–orbit": 0.21}}, "adiabatic_electron_affinity": {"eV": {"ωB97M-V": 1.48, "PBE0-D3(BJ)": 1.17, "r²SCAN-D4": 1.09, "B2GP-PLYP-D3(BJ)": 1.39, "CCSD(T)": 1.46}, "agreement": "They agree on its sign, and span 0.39 eV (26% of ωB97M-V's).", "of_which_eV": {"zero-point": 0.02, "spin–orbit": 0.23}}, "anion's_vertical_detachment_energy": {"eV": {"ωB97M-V": 1.69, "PBE0-D3(BJ)": 1.41, "r²SCAN-D4": 1.34, "B2GP-PLYP-D3(BJ)": 1.56, "CCSD(T)": 1.59}, "agreement": "They agree on its sign, and span 0.35 eV (21% of ωB97M-V's).", "of_which_eV": {"spin–orbit": 0.24}}, "the_ion's_relaxation_from_the_neutral's_structure_in_ωB97M-V_eV": -0.16, "the_extra_electron's_orbital_in_the_relaxed_anion_in_ωB97M-V": {"percent_on": {"Ta 6s": 55, "Ta 5d": 40}, "rms_radius_Å": 2.1, "without_that_electron_it_is_a": "quartet"}}, "breaking": {"a_threshold_is": "The least energy that an electron has to bring, for two parts at rest in their lowest forms. An ion can appear later than that, since no barrier or rate of breaking is calculated, and attachment happens only at the molecule's resonances, which aren't calculated either. A negative threshold means that the step gives out energy. To break a bond into neutrals or an ion pair, an electron usually has to excite the molecule first, which can take several eV more than the energy given. Only the breaks that are listed were calculated, and another, such as one within a ligand or the loss of H2 or HX, may need less.", "breaks": [{"parts": [{"species": "TaCl", "name": "tantalum monochloride", "spins": {"TaCl": "triplet", "TaCl⁺": "quartet", "TaCl⁻": "quartet"}, "in_ωB97M-V_eV": {"adiabatic ionisation energy": 7.61, "adiabatic electron affinity": 1.12}}, {"species": "H", "name": "hydrogen atom", "spins": {"H": "doublet", "H⁺": "singlet", "H⁻": "singlet"}, "in_ωB97M-V_eV": {"adiabatic ionisation energy": 13.45, "adiabatic electron affinity": 0.76}}], "thresholds": [{"bond dissociation energy at 0 K": "TaHCl → TaCl + H", "eV": {"ωB97M-V": 2.77, "PBE0-D3(BJ)": 3.01, "r²SCAN-D4": 3.16, "B2GP-PLYP-D3(BJ)": 2.83, "CCSD(T)": 2.79}, "agreement": "They agree on its sign, and span 0.39 eV (14% of ωB97M-V's).", "of_which_eV": {"zero-point": -0.13, "spin–orbit": -0.36}}, {"dissociative ionisation": "e⁻ + TaHCl → TaCl⁺ + H + 2 e⁻", "eV": {"ωB97M-V": 10.38, "PBE0-D3(BJ)": 10.28, "r²SCAN-D4": 10.32, "B2GP-PLYP-D3(BJ)": 10.25, "CCSD(T)": 10.34}, "agreement": "They agree on its sign, and span 0.13 eV (1% of ωB97M-V's).", "of_which_eV": {"zero-point": -0.13, "spin–orbit": -0.01}, "dissociation_energy_of_TaHCl⁺_into_these_in_ωB97M-V_eV": 2.94}, {"dissociative ionisation": "e⁻ + TaHCl → TaCl + H⁺ + 2 e⁻", "eV": {"ωB97M-V": 16.22, "PBE0-D3(BJ)": 16.65, "r²SCAN-D4": 16.77, "B2GP-PLYP-D3(BJ)": 16.41, "CCSD(T)": 16.39}, "agreement": "They agree on its sign, and span 0.55 eV (3% of ωB97M-V's).", "of_which_eV": {"zero-point": -0.13, "spin–orbit": -0.36}, "dissociation_energy_of_TaHCl⁺_into_these_in_ωB97M-V_eV": 8.78}, {"dissociative attachment": "e⁻ + TaHCl → TaCl⁻ + H", "eV": {"ωB97M-V": 1.64, "PBE0-D3(BJ)": 1.79, "r²SCAN-D4": 1.9, "B2GP-PLYP-D3(BJ)": 1.67, "CCSD(T)": 1.64}, "agreement": "They agree on its sign, and span 0.26 eV (16% of ωB97M-V's).", "of_which_eV": {"zero-point": -0.14, "spin–orbit": -0.33}, "dissociation_energy_of_TaHCl⁻_into_these_in_ωB97M-V_eV": 3.12}, {"dissociative attachment": "e⁻ + TaHCl → TaCl + H⁻", "eV": {"ωB97M-V": 2.01, "PBE0-D3(BJ)": 2.43, "r²SCAN-D4": 2.48, "B2GP-PLYP-D3(BJ)": 2.33, "CCSD(T)": 2.06}, "agreement": "They agree on its sign, and span 0.47 eV (23% of ωB97M-V's).", "of_which_eV": {"zero-point": -0.13, "spin–orbit": -0.36}, "dissociation_energy_of_TaHCl⁻_into_these_in_ωB97M-V_eV": 3.48}, {"ion pair": "e⁻ + TaHCl → TaCl⁺ + H⁻ + e⁻", "eV": {"ωB97M-V": 9.62, "PBE0-D3(BJ)": 9.7, "r²SCAN-D4": 9.65, "B2GP-PLYP-D3(BJ)": 9.74, "CCSD(T)": 9.61}, "agreement": "They agree on its sign, and span 0.13 eV (1% of ωB97M-V's).", "of_which_eV": {"zero-point": -0.13, "spin–orbit": -0.01}}]}, {"parts": [{"species": "TaH", "name": "tantalum monohydride", "spins": {"TaH": "triplet", "TaH⁺": "quartet", "TaH⁻": "quartet"}, "in_ωB97M-V_eV": {"adiabatic ionisation energy": 7.33, "adiabatic electron affinity": 0.7}}, {"species": "Cl", "name": "chlorine atom", "spins": {"Cl": "doublet", "Cl⁺": "triplet", "Cl⁻": "singlet"}, "in_ωB97M-V_eV": {"adiabatic ionisation energy": 12.99, "adiabatic electron affinity": 3.59}}], "thresholds": [{"bond dissociation energy at 0 K": "TaHCl → TaH + Cl", "eV": {"ωB97M-V": 4.72, "PBE0-D3(BJ)": 5.02, "r²SCAN-D4": 4.98, "B2GP-PLYP-D3(BJ)": 4.82, "CCSD(T)": 4.72}, "agreement": "They agree on its sign, and span 0.30 eV (6% of ωB97M-V's).", "of_which_eV": {"zero-point": -0.04, "spin–orbit": -0.36}}, {"dissociative ionisation": "e⁻ + TaHCl → TaH⁺ + Cl + 2 e⁻", "eV": {"ωB97M-V": 12.05, "PBE0-D3(BJ)": 12.12, "r²SCAN-D4": 12.2, "B2GP-PLYP-D3(BJ)": 12.04, "CCSD(T)": 12.04}, "agreement": "They agree on its sign, and span 0.16 eV (1% of ωB97M-V's).", "of_which_eV": {"zero-point": -0.03, "spin–orbit": -0.2}, "dissociation_energy_of_TaHCl⁺_into_these_in_ωB97M-V_eV": 4.61}, {"dissociative ionisation": "e⁻ + TaHCl → TaH + Cl⁺ + 2 e⁻", "eV": {"ωB97M-V": 17.7, "PBE0-D3(BJ)": 18.0, "r²SCAN-D4": 18.01, "B2GP-PLYP-D3(BJ)": 17.7, "CCSD(T)": 17.62}, "agreement": "They agree on its sign, and span 0.39 eV (2% of ωB97M-V's).", "of_which_eV": {"zero-point": -0.04, "spin–orbit": -0.34}, "dissociation_energy_of_TaHCl⁺_into_these_in_ωB97M-V_eV": 10.26}, {"dissociative attachment": "e⁻ + TaHCl → TaH⁻ + Cl", "eV": {"ωB97M-V": 4.02, "PBE0-D3(BJ)": 4.14, "r²SCAN-D4": 4.22, "B2GP-PLYP-D3(BJ)": 4.17, "CCSD(T)": 3.92}, "agreement": "They agree on its sign, and span 0.30 eV (7% of ωB97M-V's).", "of_which_eV": {"zero-point": -0.07, "spin–orbit": -0.27}, "dissociation_energy_of_TaHCl⁻_into_these_in_ωB97M-V_eV": 5.5}, {"dissociative attachment": "e⁻ + TaHCl → TaH + Cl⁻", "eV": {"ωB97M-V": 1.13, "PBE0-D3(BJ)": 1.5, "r²SCAN-D4": 1.41, "B2GP-PLYP-D3(BJ)": 1.31, "CCSD(T)": 1.19}, "agreement": "They agree on its sign, and span 0.37 eV (33% of ωB97M-V's).", "of_which_eV": {"zero-point": -0.04, "spin–orbit": -0.32}, "dissociation_energy_of_TaHCl⁻_into_these_in_ωB97M-V_eV": 2.61}, {"ion pair": "e⁻ + TaHCl → TaH⁺ + Cl⁻ + e⁻", "eV": {"ωB97M-V": 8.46, "PBE0-D3(BJ)": 8.6, "r²SCAN-D4": 8.63, "B2GP-PLYP-D3(BJ)": 8.53, "CCSD(T)": 8.51}, "agreement": "They agree on its sign, and span 0.17 eV (2% of ωB97M-V's).", "of_which_eV": {"zero-point": -0.03, "spin–orbit": -0.16}}]}], "notes": ["In ωB97M-V the lowest dissociative ionisation here is e⁻ + TaHCl → TaCl⁺ + H + 2 e⁻, at 10.38 eV. It's the lowest in the other methods too.", "In ωB97M-V the lowest dissociative attachment here is e⁻ + TaHCl → TaH + Cl⁻, at 1.13 eV. It's the lowest in the other methods too."]}, "structures": [{"species": "TaHCl", "spin": "quartet", "⟨S²⟩_in_ωB97M-V": 3.76, "spins_relaxed": ["doublet", "quartet"], "electronic_energies_of_other_low_spins_over_this_one_eV": {"doublet": {"ωB97M-V": 0.08, "PBE0-D3(BJ)": 0.27, "r²SCAN-D4": 0.16, "B2GP-PLYP-D3(BJ)": 0.16, "note": "This is a mixture of spins (⟨S²⟩ is 1.18 in ωB97M-V), so the pure doublet's gap may differ much."}}, "starts_relaxed": {"by the learned potential": 18, "by DFT": 10}, "in_ωB97X-D3(BJ)": {"parts": [{"part": "Ta", "count": 1, "Hirshfeld_charge_e": 0.35, "Hirshfeld_spin": 2.92}, {"part": "H", "count": 1, "distances_Å": {"Ta–H": 1.811}, "Hirshfeld_charge_e": -0.17, "Hirshfeld_spin": 0.03}, {"part": "Cl", "count": 1, "distances_Å": {"Ta–Cl": 2.289}, "Hirshfeld_charge_e": -0.18, "Hirshfeld_spin": 0.05}], "angles_degrees": {"Cl–Ta–H": [134]}, "zero_point_energy_eV": 0.157, "harmonic_wavenumbers_cm⁻¹": "334 403 1790", "atoms_Å": "Ta 0.000 0.000 0.000; H -0.677 0.338 1.645; Cl 1.068 -1.796 -0.933"}}, {"species": "TaHCl⁺", "spin": "triplet", "⟨S²⟩_in_ωB97M-V": 2.01, "spins_relaxed": ["singlet", "triplet", "quintet"], "electronic_energies_of_other_low_spins_over_this_one_eV": {"singlet": {"ωB97M-V": 0.21, "PBE0-D3(BJ)": 0.26, "r²SCAN-D4": 0.21, "B2GP-PLYP-D3(BJ)": 0.23, "note": "This is a mixture of spins (⟨S²⟩ is 0.96 in ωB97M-V), so the pure singlet's gap may differ much. It's probably about twice as large."}}, "starts_relaxed": {"by the learned potential": 60, "by DFT": 18}, "in_ωB97X-D3(BJ)": {"parts": [{"part": "Ta", "count": 1, "Hirshfeld_charge_e": 0.98, "Hirshfeld_spin": 1.96}, {"part": "H", "count": 1, "distances_Å": {"Ta–H": 1.732}, "Hirshfeld_charge_e": -0.06, "Hirshfeld_spin": 0.01}, {"part": "Cl", "count": 1, "distances_Å": {"Ta–Cl": 2.175}, "Hirshfeld_charge_e": 0.08, "Hirshfeld_spin": 0.02}], "angles_degrees": {"Cl–Ta–H": [107]}, "zero_point_energy_eV": 0.184, "harmonic_wavenumbers_cm⁻¹": "441 514 2007", "atoms_Å": "Ta 0.000 0.000 0.000; H 0.557 -1.353 -0.927; Cl -1.175 1.247 -1.339"}}, {"species": "TaHCl⁻", "spin": "triplet", "⟨S²⟩_in_ωB97M-V": 2.02, "spins_relaxed": ["singlet", "triplet", "quintet"], "electronic_energies_of_other_low_spins_over_this_one_eV": {"singlet": {"ωB97M-V": 0.32, "PBE0-D3(BJ)": 0.23, "r²SCAN-D4": -0.01, "B2GP-PLYP-D3(BJ)": 0.25, "note": "This is a mixture of spins (⟨S²⟩ is 1.02 in ωB97M-V), so the pure singlet's gap may differ much. It's probably about twice as large."}, "quintet": {"ωB97M-V": 0.38, "PBE0-D3(BJ)": -0.04, "r²SCAN-D4": -0.13, "B2GP-PLYP-D3(BJ)": 0.35}}, "starts_relaxed": {"by the learned potential": 60, "by DFT": 24}, "in_ωB97X-D3(BJ)": {"parts": [{"part": "Ta", "count": 1, "Hirshfeld_charge_e": -0.36, "Hirshfeld_spin": 1.95}, {"part": "H", "count": 1, "distances_Å": {"Ta–H": 1.873}, "Hirshfeld_charge_e": -0.25, "Hirshfeld_spin": 0.01}, {"part": "Cl", "count": 1, "distances_Å": {"Ta–Cl": 2.388}, "Hirshfeld_charge_e": -0.38, "Hirshfeld_spin": 0.03}], "angles_degrees": {"Cl–Ta–H": [180]}, "zero_point_energy_eV": 0.133, "harmonic_wavenumbers_cm⁻¹": "138 145 304 1561", "atoms_Å": "Ta 0.000 0.000 0.000; H -0.912 1.136 1.177; Cl 1.154 -1.454 -1.502"}}], "notes_on_the_results": {"doubts": ["The spin–orbit shift, which is only rough for a transition metal's ions, is 0.36 eV for e⁻ + TaHCl → TaCl + H⁻ (and over 0.3 eV for 6 more thresholds).", "The doublet of TaHCl lies too close to its quartet to be sure of its spin.", "The methods disagree on the spin of TaHCl⁻: the quintet is lower in PBE0-D3(BJ) and r²SCAN-D4, by up to 0.13 eV. The relaxed TaHCl⁻ is taken as the triplet in every method.", "The methods disagree on the spin of TaCl: the quintet is lower in PBE0-D3(BJ) and r²SCAN-D4, by up to 0.22 eV. The relaxed TaCl is taken as the triplet in every method.", "In the reference determinant of B2GP-PLYP-D3(BJ), TaCl is a mixture of spins (⟨S²⟩ is 2.36, against 2.00 for a pure triplet), which makes B2GP-PLYP-D3(BJ) less sure.", "The methods disagree on the spin of TaH: the quintet is lower in PBE0-D3(BJ) and r²SCAN-D4, by up to 0.21 eV. The relaxed TaH is taken as the triplet in every method.", "In the reference determinant of B2GP-PLYP-D3(BJ), TaHCl⁻ at the neutral's structure is a mixture of spins (⟨S²⟩ is 2.27, against 2.00 for a pure triplet), which makes B2GP-PLYP-D3(BJ) less sure."]}, "run_times": ["search over shapes, conformers and spins, with the learned potential OrbMol-v2 (3 atoms): 11 s on 4 vCPUs (AMD EPYC).", "ωB97X-D3(BJ) relaxations of a neutral species, with its vibrations, and its single points in four functionals and with spin–orbit coupling, and its ions at that structure, its Hartree–Fock orbitals and its dipole in small fields, in PySCF, 5 runs (1 to 3 atoms): 6 to 667 s each on 4 vCPUs (AMD EPYC).", "CCSD(T) in a quadruple-zeta basis, in PySCF, 3 runs (3 atoms): 76 to 215 s each on 8 vCPUs (AMD EPYC).", "search over the ions' shapes, conformers and spins, with the learned potential OrbMol-v2 (3 atoms): 26 s on 4 vCPUs (Intel Xeon).", "ωB97X-D3(BJ) relaxations of a cation, with its vibrations, and its single points in four functionals and with spin–orbit coupling, in PySCF, 5 runs (1 to 3 atoms): 4 to 252 s each on 4 vCPUs (AMD EPYC).", "ωB97X-D3(BJ) relaxations of an anion, with its vibrations, and its single points in four functionals and with spin–orbit coupling, in PySCF, 5 runs (1 to 3 atoms): 4 to 605 s each on 4 vCPUs (AMD EPYC).", "CCSD(T) in a quadruple-zeta basis, in PySCF, 12 runs (1 to 2 atoms): 4 to 327 s each on 4 vCPUs (AMD EPYC)."]}